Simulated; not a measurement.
{"formula": "GdAgGe", "space_group": "P-62m", "property": "relaxed structure and ground state", "method": {"name": "rev-vdW-DF2", "program": "VASP 6.6.1", "in_general": "The crystal is relaxed with density functional theory in VASP, a plane-wave PAW code, using rev-vdW-DF2, a nonlocal van der Waals functional, with spin. DFT starts from a learned potential's guess (PET-MAD or PET-OMat) where that lies near the starting structure, and from the starting structure too where the guess goes far. A few collinear magnetic orders are tried wherever a moment survives, and the relaxation keeps the starting symmetry unless such an order lowers it. All this is at 0 K, for perfectly ordered crystals, without zero-point energy, spin–orbit coupling or a Hubbard U. VASP gives the energies, forces and stresses, and our own optimiser moves the atoms and the cell, with the stress corrected for the finite cutoff."}, "values": {"volume_Å3_per_atom": 20.98, "density_g_per_cm3": 8.91, "formation_energy_eV_per_atom": -0.675, "band_gap_eV": 0.0, "magnetic_order": "ferromagnetic", "net_spin_moment_μB_per_formula_unit": 7.02, "largest_atomic_spin_moment_μB": 6.95}, "structure": {"cell": {"a": 7.182, "c": 4.227}, "sites": [["Gd", "3f", 0.4152, 0, 0], ["Ag", "3g", 0.7494, 0, 0.5], ["Ge", "1a", 0, 0, 0], ["Ge", "2d", "1/3", "2/3", 0.5]], "relaxed_in": "rev-vdW-DF2", "starting_structure": "a measured one from the Crystallography Open Database", "before_relaxation": {"space_group": "P-62m", "cell": {"a": 7.165, "c": 4.234}, "sites": [["Gd", "3f", 0.4167, 0, 0], ["Ag", "3g", 0.7513, 0, 0.5], ["Ge", "1a", 0, 0, 0], ["Ge", "2d", "1/3", "2/3", 0.5]]}}, "measured": ["Measured at an unlisted temperature: a = 7.165 Å and c = 4.234 Å (Gibson et al., Journal of Alloys and Compounds, 1996; COD 1509361). The relaxed volume is 0.3% larger. In the measured cell, the relaxed fractional coordinates put every atom within 0.02 Å of its measured place."], "notes_on_the_results": {"notes": ["Relaxed GdAgGe: space group P-62m, 9 atoms in the primitive cell, 20.98 Å³ per atom, 8.91 g/cm³", "Neighbours: Gd has 5 Ge (1 at 2.98 and 4 at 3.02 Å), 6 Ag (2 at 3.20 and 4 at 3.35 Å) and 4 Gd at 3.74 Å. Ag has 4 Ge (2 at 2.74 and 2 at 2.78 Å), 2 Ag at 3.12 Å and 6 Gd (2 at 3.20 and 4 at 3.35 Å). Ge1 has 6 Ag at 2.78 Å and 3 Gd at 2.98 Å. Ge2 has 3 Ag at 2.74 Å and 6 Gd at 3.02 Å.", "Formation energy: −0.675 eV per atom, from hcp Gd (space group P6_3/mmc, antiferromagnetic in rev-vdW-DF2, unlike the real metal), fcc Ag (space group Fm-3m) and Ge (space group Fd-3m).", "Magnetism: undecided, since the lowest states are too close to rank with confidence. One has opposed spins and no net moment, and the results here are for another, which is ferromagnetic, with a net moment of 7.02 μB per formula unit (μ₀M = 1.300 T). The moments within atomic spheres, whose radii are about 0.4 of each atom's shortest bond and so grow with it, are Gd 6.95, Ge2 −0.04 μB.", "No state is clearly lower than this one, of those found from nine collinear starts. On the structure relaxed from parallel spins, rougher runs with fewer k-points give the states these energies in meV per Gd, by the share of Gd–Gd pairs that are opposed: 1/3 at 3.73 Å, none at 4.24 Å and 2/3 at 5.16 Å, −1.0; parallel, 0; 2/3 at 3.73 Å, none at 4.24 Å and 2/3 at 5.16 Å, +2.1; 2/3 at 3.73 Å, none at 4.24 Å and none at 5.16 Å, +2.6. With the full k-points, and relaxed only where that promised a gain, the best other state lies 0.6 meV per Gd lower. That is within these runs' error, and here parallel spins are shown. The list leaves out further states, from +3.7 up.", "Band gap (rev-vdW-DF2): none, as the valence and conduction bands overlap, by at least 0.42 eV. The density of states at the Fermi level, averaged over about 0.1 eV, is 0.12 per eV per atom. Its spin polarisation is 11%, in favour of the majority spin."]}, "run_times": {"this_calculation": ["VASP, rev-vdW-DF2 single point, 6 runs (9 atoms, spin-polarised): from 77 s (45 k-points, light settings) to 9.6 min (360 k-points) on 16 vCPUs, summing to 29 min.", "VASP, rev-vdW-DF2 single point, 8 runs (18 atoms, spin-polarised): from 5.3 min (100 k-points, light settings) to 37 min (180 k-points) on 32 vCPUs, summing to 1.8 h.", "The learned potential PET-OMat, finite-difference Hessian to precondition DFT's relaxation, 3 runs (9 atoms): 8 to 16 s each on 4 vCPUs, summing to 33 s.", "VASP, rev-vdW-DF2 relaxation, 3 runs (9 atoms, spin-polarised, 3 steps): from 6.3 min (112 k-points) to 20 min (175 k-points) on 16 vCPUs, summing to 44 min.", "VASP, rev-vdW-DF2 single point with band energies (9 atoms, 360 k-points, bands at 335 k-points, spin-polarised): 47 min on 16 vCPUs (Intel Xeon).", "Together these used 91 vCPU-hours."]}}